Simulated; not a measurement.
{"series": "Hf0.5Zr0.5O2 with 2 La on cation sites and 2 Ta on cation sites, in a cell of 32 formula units, as a (001) film", "what_changes": "the strain", "about": "These values are gathered from the members' own records, and the series may have further members that aren't given here. A pair of members is compared in the methods that have both. The methods disagree on it if two put it in opposite orders, each by more than any stated margin, and it's otherwise too close to tell if one is within that margin. Signs are counted likewise. A percentage is null where the mean size is within the margin. Agreement between methods doesn't show that they're right.", "quantities": [{"quantity": "the monoclinic (P2₁/c) phase's energy over that of the polar phase in the film's named orientation, in meV per formula unit", "methods_and_checks": ["DFT, from structures that the learned potential PET-MAD proposed. Each semilocal functional has its own relaxations, and any other method is a single point on those of r²SCAN+rVV10. A film is a bulk cell, strained from its own composition's stress-free polar phase. This phase takes its lowest orientation on that plane in r²SCAN+rVV10, while the polar one that it's set against isn't turned. The other methods mostly keep that orientation, which needn't be their lowest. The nearest checks against measurements follow, for r²SCAN+rVV10. The tetragonal phase's energy over the monoclinic's at 0 K, against the heats of that change in hot HfO2 and ZrO2: 28% too high on 2 values (mark 30%); the change is 98% off. This missed our marks. Whether the dopants with which one lab found a high remanent polarisation (Y, La, Sr, Ba, Nd, Sm and Er) favour polar over monoclinic HfO2, at 6.25%, more than those with a low one (Al, Ga, In, Mg, Co and Ni): 42 of 42 pairs go the right way. This met our marks. The order within either group wasn't tested. Which way HfO2's phases move with more Y, Sr, Ba, Mg or Ce, against experiment: 5 of 6 go the right way. This met our marks. The wrong one is Mg's."], "members": [{"member": "-2%", "r²SCAN+rVV10": -8.7, "r²SCAN": -26.7, "PBEsol": -25.1, "LDA": -9.5, "HSE06": -36.5}, {"member": "0%", "r²SCAN+rVV10": -15.1, "r²SCAN": -28.6, "PBEsol": -31.4, "LDA": -19.3, "HSE06": -36.5}, {"member": "2%", "r²SCAN+rVV10": -51.7, "r²SCAN": -67.4, "PBEsol": -68.5, "LDA": -56.6, "HSE06": -78.7}], "agreement": {"margin": 2.0, "all methods": {"on_each_member's_sign": {"agree": 3, "disagree": 0}, "on_each_pair's_order": {"agree": 2, "disagree": 0, "too_close_to_tell": 1}}, "r²SCAN against r²SCAN+rVV10": {"on_each_member's_sign": {"agree": 3, "disagree": 0}, "on_each_pair's_order": {"agree": 2, "disagree": 0, "too_close_to_tell": 1}, "mean_difference": -15.7, "mean_absolute_difference_as_percent_of_the_mean_size": 62.5, "mean_absolute_difference_in_changes_between_members_as_percent_of_their_mean_size": 10.5}, "PBEsol against r²SCAN+rVV10": {"on_each_member's_sign": {"agree": 3, "disagree": 0}, "on_each_pair's_order": {"agree": 3, "disagree": 0}, "mean_difference": -16.5, "mean_absolute_difference_as_percent_of_the_mean_size": 65.6, "mean_absolute_difference_in_changes_between_members_as_percent_of_their_mean_size": 1.2}, "LDA against r²SCAN+rVV10": {"on_each_member's_sign": {"agree": 3, "disagree": 0}, "on_each_pair's_order": {"agree": 3, "disagree": 0}, "mean_difference": -3.3, "mean_absolute_difference_as_percent_of_the_mean_size": 13.1, "mean_absolute_difference_in_changes_between_members_as_percent_of_their_mean_size": 9.5}, "HSE06 against r²SCAN+rVV10": {"on_each_member's_sign": {"agree": 3, "disagree": 0}, "on_each_pair's_order": {"agree": 2, "disagree": 0, "too_close_to_tell": 1}, "mean_difference": -25.4, "mean_absolute_difference_as_percent_of_the_mean_size": 100.9, "mean_absolute_difference_in_changes_between_members_as_percent_of_their_mean_size": 14.9}}}, {"quantity": "the tetragonal (P4₂/nmc) phase's energy over that of the polar phase in the film's named orientation, in meV per formula unit", "methods_and_checks": ["DFT, from structures that the learned potential PET-MAD proposed. Each semilocal functional has its own relaxations, and any other method is a single point on those of r²SCAN+rVV10. A film is a bulk cell, strained from its own composition's stress-free polar phase. This phase takes its lowest orientation on that plane in r²SCAN+rVV10, while the polar one that it's set against isn't turned. The other methods mostly keep that orientation, which needn't be their lowest. The nearest checks against measurements follow, for r²SCAN+rVV10. The tetragonal phase's energy over the monoclinic's at 0 K, against the heats of that change in hot HfO2 and ZrO2: 28% too high on 2 values (mark 30%); the change is 98% off. This missed our marks. Whether the dopants with which one lab found a high remanent polarisation (Y, La, Sr, Ba, Nd, Sm and Er) favour polar over monoclinic HfO2, at 6.25%, more than those with a low one (Al, Ga, In, Mg, Co and Ni): 42 of 42 pairs go the right way. This met our marks. The order within either group wasn't tested. Which way HfO2's phases move with more Y, Sr, Ba, Mg or Ce, against experiment: 5 of 6 go the right way. This met our marks. The wrong one is Mg's."], "members": [{"member": "-2%", "note": "Its own record lists a doubt. Of the Hf and Zr that could have eight bonds in the tetragonal cell, fewer keep them in r²SCAN (21%) than in r²SCAN+rVV10 (100%). So that cell has distorted there, and part of the difference between the functionals is one of structure.", "r²SCAN+rVV10": 12.4, "PBEsol": 10.8, "LDA": -1.2, "HSE06": 10.9}, {"member": "0%", "note": "Its own record lists a doubt. The cell that is listed as tetragonal is so only on average. It has distorted with the cell's own period, and only 68% of the Hf and Zr that could have eight bonds keep them. An undistorted tetragonal phase would lie higher. In r²SCAN, the tetragonal phase relaxed to a structure nearer to the polar phase.", "r²SCAN+rVV10": 29.4, "PBEsol": 28.7, "LDA": 25.1, "HSE06": 26.7}, {"member": "2%", "note": "Its own record lists a doubt. The cell that is listed as tetragonal is so only on average. It has distorted with the cell's own period, and only 0% of the Hf and Zr that could have eight bonds keep them. An undistorted tetragonal phase would lie higher. In r²SCAN, the tetragonal phase distorted past our own limits for counting it as that phase. In PBEsol, the tetragonal phase distorted past our own limits for counting it as that phase.", "r²SCAN+rVV10": -18.6, "LDA": -17.1, "HSE06": -46.5}]}, {"quantity": "the best-oriented polar phase's energy over that of the polar phase in the film's named orientation, in meV per formula unit", "methods_and_checks": ["DFT, from structures that the learned potential PET-MAD proposed. Each semilocal functional has its own relaxations, and any other method is a single point on those of r²SCAN+rVV10. A film is a bulk cell, strained from its own composition's stress-free polar phase. This phase takes its lowest orientation on that plane in r²SCAN+rVV10, while the polar one that it's set against isn't turned. The other methods mostly keep that orientation, which needn't be their lowest. The nearest checks against measurements follow, for r²SCAN+rVV10. The tetragonal phase's energy over the monoclinic's at 0 K, against the heats of that change in hot HfO2 and ZrO2: 28% too high on 2 values (mark 30%); the change is 98% off. This missed our marks. Whether the dopants with which one lab found a high remanent polarisation (Y, La, Sr, Ba, Nd, Sm and Er) favour polar over monoclinic HfO2, at 6.25%, more than those with a low one (Al, Ga, In, Mg, Co and Ni): 42 of 42 pairs go the right way. This met our marks. The order within either group wasn't tested. Which way HfO2's phases move with more Y, Sr, Ba, Mg or Ce, against experiment: 5 of 6 go the right way. This met our marks. The wrong one is Mg's."], "members": [{"member": "-2%", "r²SCAN+rVV10": -22.3, "r²SCAN": -20.3, "PBEsol": -21.4, "LDA": -23.0, "HSE06": -25.7}, {"member": "0%", "r²SCAN+rVV10": 0.0, "r²SCAN": 0.0, "PBEsol": 0.0, "LDA": 0.0, "HSE06": 0.0}, {"member": "2%", "r²SCAN+rVV10": -10.6, "r²SCAN": -10.5, "PBEsol": -9.8, "LDA": -9.4, "HSE06": -10.4}], "agreement": {"margin": 2.0, "all methods": {"on_each_member's_sign": {"agree": 2, "disagree": 0, "too_close_to_tell": 1}, "on_each_pair's_order": {"agree": 3, "disagree": 0}}, "r²SCAN against r²SCAN+rVV10": {"on_each_member's_sign": {"agree": 2, "disagree": 0, "too_close_to_tell": 1}, "on_each_pair's_order": {"agree": 3, "disagree": 0}, "mean_difference": 0.7, "mean_absolute_difference_as_percent_of_the_mean_size": 6.4, "mean_absolute_difference_in_changes_between_members_as_percent_of_their_mean_size": 9.0}, "PBEsol against r²SCAN+rVV10": {"on_each_member's_sign": {"agree": 2, "disagree": 0, "too_close_to_tell": 1}, "on_each_pair's_order": {"agree": 3, "disagree": 0}, "mean_difference": 0.567, "mean_absolute_difference_as_percent_of_the_mean_size": 5.2, "mean_absolute_difference_in_changes_between_members_as_percent_of_their_mean_size": 4.0}, "LDA against r²SCAN+rVV10": {"on_each_member's_sign": {"agree": 2, "disagree": 0, "too_close_to_tell": 1}, "on_each_pair's_order": {"agree": 3, "disagree": 0}, "mean_difference": 0.167, "mean_absolute_difference_as_percent_of_the_mean_size": 5.8, "mean_absolute_difference_in_changes_between_members_as_percent_of_their_mean_size": 8.5}, "HSE06 against r²SCAN+rVV10": {"on_each_member's_sign": {"agree": 2, "disagree": 0, "too_close_to_tell": 1}, "on_each_pair's_order": {"agree": 3, "disagree": 0}, "mean_difference": -1.07, "mean_absolute_difference_as_percent_of_the_mean_size": 10.9, "mean_absolute_difference_in_changes_between_members_as_percent_of_their_mean_size": 16.1}}}, {"quantity": "the polar phase's gap, in eV", "methods_and_checks": ["DFT, from structures that the learned potential PET-MAD proposed. Each semilocal functional has its own relaxations, and any other method is a single point on those of r²SCAN+rVV10. A film is a bulk cell, strained from its own composition's stress-free polar phase. The gap counts a defect's level. The nearest checks against measurements follow. The HSE06 gap, against a film of Hf0.5Zr0.5O2: 6% too high on 1 value (mark 10%). This met our marks."], "members": [{"member": "-2%", "r²SCAN+rVV10": 4.12, "r²SCAN": 4.12, "PBEsol": 3.61, "LDA": 3.6, "HSE06": 5.25}, {"member": "0%", "r²SCAN+rVV10": 4.12, "r²SCAN": 4.14, "PBEsol": 3.62, "LDA": 3.61, "HSE06": 5.26}, {"member": "2%", "r²SCAN+rVV10": 4.16, "r²SCAN": 4.21, "PBEsol": 3.66, "LDA": 3.62, "HSE06": 5.29}], "agreement": {"margin": 0.03, "all methods": {"on_each_member's_sign": {"agree": 3, "disagree": 0}, "on_each_pair's_order": {"agree": 0, "disagree": 0, "too_close_to_tell": 3}}, "r²SCAN against r²SCAN+rVV10": {"on_each_member's_sign": {"agree": 3, "disagree": 0}, "on_each_pair's_order": {"agree": 2, "disagree": 0, "too_close_to_tell": 1}, "mean_difference": 0.0233, "mean_absolute_difference_as_percent_of_the_mean_size": 0.6, "mean_absolute_difference_in_changes_between_members_as_percent_of_their_mean_size": null}, "PBEsol against r²SCAN+rVV10": {"on_each_member's_sign": {"agree": 3, "disagree": 0}, "on_each_pair's_order": {"agree": 2, "disagree": 0, "too_close_to_tell": 1}, "mean_difference": -0.503, "mean_absolute_difference_as_percent_of_the_mean_size": 12.2, "mean_absolute_difference_in_changes_between_members_as_percent_of_their_mean_size": null}, "LDA against r²SCAN+rVV10": {"on_each_member's_sign": {"agree": 3, "disagree": 0}, "on_each_pair's_order": {"agree": 0, "disagree": 0, "too_close_to_tell": 3}, "mean_difference": -0.523, "mean_absolute_difference_as_percent_of_the_mean_size": 12.7, "mean_absolute_difference_in_changes_between_members_as_percent_of_their_mean_size": null}, "HSE06 against r²SCAN+rVV10": {"on_each_member's_sign": {"agree": 3, "disagree": 0}, "on_each_pair's_order": {"agree": 1, "disagree": 0, "too_close_to_tell": 2}, "mean_difference": 1.13, "mean_absolute_difference_as_percent_of_the_mean_size": 27.4, "mean_absolute_difference_in_changes_between_members_as_percent_of_their_mean_size": null}}}, {"quantity": "the barrier to uniform reversal by the tetragonal structure, in meV per formula unit", "methods_and_checks": ["DFT, from structures that the learned potential PET-MAD proposed. Each semilocal functional has its own relaxations, and any other method is a single point on those of r²SCAN+rVV10. A film is a bulk cell, strained from its own composition's stress-free polar phase. A barrier is its top over the starting state, so it leaves out the larger climb from any lower structure on the way. Barriers have no measured values. The nearest checks against measurements follow, for r²SCAN+rVV10. The steepest slope of a uniform reversal's energy against its polarisation, on the route where it's least, against the coercive fields along c of (111) HfO2 films with Ce, Y or Zr: 7.7 times as large on 5 values (mark 50%). This missed our marks. Films switch by nuclei and moving walls."], "members": [{"member": "-2%", "r²SCAN+rVV10": 41.6, "r²SCAN": 41.5, "PBEsol": 37.3, "LDA": 32.2, "HSE06": 38.9}, {"member": "0%", "note": "Its own record lists a doubt. The free path reaches the same state as the route by the tetragonal structure over a lower top whose rows are also in step, so that band's barrier may be only an upper bound. The rest of the free path needn't be uniform, though.", "r²SCAN": 41.7, "PBEsol": 41.1, "LDA": 39.2, "HSE06": 41.5}, {"member": "2%", "note": "No value, for a reason that its own record gives."}]}, {"quantity": "the barrier to uniform reversal across the cation planes, in meV per formula unit", "methods_and_checks": ["DFT, from structures that the learned potential PET-MAD proposed. Each semilocal functional has its own relaxations, and any other method is a single point on those of r²SCAN+rVV10. A film is a bulk cell, strained from its own composition's stress-free polar phase. A barrier is its top over the starting state, so it leaves out the larger climb from any lower structure on the way. Barriers have no measured values. The nearest checks against measurements follow, for r²SCAN+rVV10. The steepest slope of a uniform reversal's energy against its polarisation, on the route where it's least, against the coercive fields along c of (111) HfO2 films with Ce, Y or Zr: 7.7 times as large on 5 values (mark 50%). This missed our marks. Films switch by nuclei and moving walls."], "members": [{"member": "-2%", "r²SCAN+rVV10": 119.8, "r²SCAN": 128.4, "PBEsol": 121.7, "LDA": 123.1, "HSE06": 144.5}, {"member": "0%", "r²SCAN+rVV10": 139.7, "r²SCAN": 152.6, "PBEsol": 142.3, "LDA": 139.0, "HSE06": 170.6}, {"member": "2%", "r²SCAN+rVV10": 151.9, "r²SCAN": 172.8, "PBEsol": 153.2, "LDA": 140.7, "HSE06": 191.5}], "agreement": {"margin": 2.0, "all methods": {"on_each_member's_sign": {"agree": 3, "disagree": 0}, "on_each_pair's_order": {"agree": 2, "disagree": 0, "too_close_to_tell": 1}}, "r²SCAN against r²SCAN+rVV10": {"on_each_member's_sign": {"agree": 3, "disagree": 0}, "on_each_pair's_order": {"agree": 3, "disagree": 0}, "mean_difference": 14.1, "mean_absolute_difference_as_percent_of_the_mean_size": 10.3, "mean_absolute_difference_in_changes_between_members_as_percent_of_their_mean_size": 38.3}, "PBEsol against r²SCAN+rVV10": {"on_each_member's_sign": {"agree": 3, "disagree": 0}, "on_each_pair's_order": {"agree": 3, "disagree": 0}, "mean_difference": 1.93, "mean_absolute_difference_as_percent_of_the_mean_size": 1.4, "mean_absolute_difference_in_changes_between_members_as_percent_of_their_mean_size": 4.0}, "LDA against r²SCAN+rVV10": {"on_each_member's_sign": {"agree": 3, "disagree": 0}, "on_each_pair's_order": {"agree": 2, "disagree": 0, "too_close_to_tell": 1}, "mean_difference": -2.87, "mean_absolute_difference_as_percent_of_the_mean_size": 3.7, "mean_absolute_difference_in_changes_between_members_as_percent_of_their_mean_size": 45.2}, "HSE06 against r²SCAN+rVV10": {"on_each_member's_sign": {"agree": 3, "disagree": 0}, "on_each_pair's_order": {"agree": 3, "disagree": 0}, "mean_difference": 31.7, "mean_absolute_difference_as_percent_of_the_mean_size": 23.1, "mean_absolute_difference_in_changes_between_members_as_percent_of_their_mean_size": 46.4}}}, {"quantity": "the barrier on the lowest free path found, in meV per formula unit", "methods_and_checks": ["DFT, from structures that the learned potential PET-MAD proposed. Each semilocal functional has its own relaxations, and any other method is a single point on those of r²SCAN+rVV10. A film is a bulk cell, strained from its own composition's stress-free polar phase. A barrier is its top over the starting state, so it leaves out the larger climb from any lower structure on the way. On a free path the rows of atoms needn't reverse in step, so its barrier depends on the cell's size. The main method is r²SCAN+rVV10. The other methods have only the saddle that is highest in the main one. Barriers have no measured values. The nearest checks against measurements follow, for r²SCAN+rVV10. The steepest slope of a uniform reversal's energy against its polarisation, on the route where it's least, against the coercive fields along c of (111) HfO2 films with Ce, Y or Zr: 7.7 times as large on 5 values (mark 50%). This missed our marks. Films switch by nuclei and moving walls."], "members": [{"member": "-2%", "r²SCAN+rVV10": 29.5, "r²SCAN": 31.1, "PBEsol": 25.7, "LDA": 15.1, "HSE06": 29.0}, {"member": "0%", "note": "Its rows are in step at its top.", "r²SCAN+rVV10": 31.4, "r²SCAN": 29.5, "PBEsol": 30.4, "LDA": 25.6, "HSE06": 32.2}, {"member": "2%", "note": "Its rows are in step at its top. Its own record lists a doubt. In PET-MAD the free path passes through a structure 53 meV per formula unit below both polar states. The barrier that is given counts from the start, and the climb out of that structure is larger. The structure found as the free path's top lies no higher than an end of its path in HSE06 (-1.7 meV per formula unit), so it's no top there, and isn't given as a barrier.", "r²SCAN+rVV10": 8.5, "r²SCAN": 1.0, "PBEsol": 8.1, "LDA": 19.2}], "agreement": {"margin": 2.0, "all methods": {"on_each_member's_sign": {"agree": 2, "disagree": 0, "too_close_to_tell": 1}, "on_each_pair's_order": {"agree": 1, "disagree": 1, "too_close_to_tell": 1}}, "r²SCAN against r²SCAN+rVV10": {"on_each_member's_sign": {"agree": 2, "disagree": 0, "too_close_to_tell": 1}, "on_each_pair's_order": {"agree": 2, "disagree": 0, "too_close_to_tell": 1}, "mean_difference": -2.6, "mean_absolute_difference_as_percent_of_the_mean_size": 15.9, "mean_absolute_difference_in_changes_between_members_as_percent_of_their_mean_size": 39.7}, "PBEsol against r²SCAN+rVV10": {"on_each_member's_sign": {"agree": 3, "disagree": 0}, "on_each_pair's_order": {"agree": 2, "disagree": 0, "too_close_to_tell": 1}, "mean_difference": -1.73, "mean_absolute_difference_as_percent_of_the_mean_size": 7.5, "mean_absolute_difference_in_changes_between_members_as_percent_of_their_mean_size": 14.8}, "LDA against r²SCAN+rVV10": {"on_each_member's_sign": {"agree": 3, "disagree": 0}, "on_each_pair's_order": {"agree": 1, "disagree": 1, "too_close_to_tell": 1}, "mean_difference": -3.17, "mean_absolute_difference_as_percent_of_the_mean_size": 44.5, "mean_absolute_difference_in_changes_between_members_as_percent_of_their_mean_size": 109.6}, "HSE06 against r²SCAN+rVV10": {"on_each_member's_sign": {"agree": 2, "disagree": 0}, "on_each_pair's_order": {"agree": 0, "disagree": 0, "too_close_to_tell": 1}, "mean_difference": 0.15, "mean_absolute_difference_as_percent_of_the_mean_size": 2.1, "mean_absolute_difference_in_changes_between_members_as_percent_of_their_mean_size": null}}}, {"quantity": "the polarisation that reverses by the tetragonal structure, in μC/cm²", "methods_and_checks": ["DFT, from structures that the learned potential PET-MAD proposed. Each semilocal functional has its own relaxations, and any other method is a single point on those of r²SCAN+rVV10. A film is a bulk cell, strained from its own composition's stress-free polar phase. The nearest checks against measurements follow, for r²SCAN+rVV10. The polarisation by the tetragonal route, against spontaneous ones inferred from Y-doped HfO2 films: 12% off on 3 values (mark 20%). This met our marks. That polarisation, against √3 times the remanent one of (111) HfO2 films with Ce, Y or Zr: 2.1 times as large on 5 values (mark 20%); the changes are 46% off; 2 of 2 go the right way. This missed our marks. A remanent value counts only the part of a film that is polar and switches."], "members": [{"member": "-2%", "r²SCAN+rVV10": 56.9, "r²SCAN": 55.3, "PBEsol": 56.8, "LDA": 57.6}, {"member": "0%", "r²SCAN+rVV10": 50.9, "r²SCAN": 48.6, "PBEsol": 51.3, "LDA": 53.4}, {"member": "2%", "r²SCAN+rVV10": 42.3, "r²SCAN": 37.4, "PBEsol": 43.2, "LDA": 47.4}], "agreement": {"margin": 0.3, "all methods": {"on_each_member's_sign": {"agree": 3, "disagree": 0}, "on_each_pair's_order": {"agree": 3, "disagree": 0}}, "r²SCAN against r²SCAN+rVV10": {"on_each_member's_sign": {"agree": 3, "disagree": 0}, "on_each_pair's_order": {"agree": 3, "disagree": 0}, "mean_difference": -2.93, "mean_absolute_difference_as_percent_of_the_mean_size": 5.9, "mean_absolute_difference_in_changes_between_members_as_percent_of_their_mean_size": 22.6}, "PBEsol against r²SCAN+rVV10": {"on_each_member's_sign": {"agree": 3, "disagree": 0}, "on_each_pair's_order": {"agree": 3, "disagree": 0}, "mean_difference": 0.4, "mean_absolute_difference_as_percent_of_the_mean_size": 0.9, "mean_absolute_difference_in_changes_between_members_as_percent_of_their_mean_size": 6.8}, "LDA against r²SCAN+rVV10": {"on_each_member's_sign": {"agree": 3, "disagree": 0}, "on_each_pair's_order": {"agree": 3, "disagree": 0}, "mean_difference": 2.77, "mean_absolute_difference_as_percent_of_the_mean_size": 5.5, "mean_absolute_difference_in_changes_between_members_as_percent_of_their_mean_size": 30.1}}}, {"quantity": "the polarisation that reverses across the cation planes, in μC/cm²", "methods_and_checks": ["DFT, from structures that the learned potential PET-MAD proposed. Each semilocal functional has its own relaxations, and any other method is a single point on those of r²SCAN+rVV10. A film is a bulk cell, strained from its own composition's stress-free polar phase. The nearest checks against measurements follow, for r²SCAN+rVV10. The polarisation by the tetragonal route, against spontaneous ones inferred from Y-doped HfO2 films: 12% off on 3 values (mark 20%). This met our marks. That polarisation, against √3 times the remanent one of (111) HfO2 films with Ce, Y or Zr: 2.1 times as large on 5 values (mark 20%); the changes are 46% off; 2 of 2 go the right way. This missed our marks. A remanent value counts only the part of a film that is polar and switches."], "members": [{"member": "-2%", "r²SCAN+rVV10": 67.2, "r²SCAN": 68.1, "PBEsol": 67.7, "LDA": 68.8}, {"member": "0%", "r²SCAN+rVV10": 68.4, "r²SCAN": 70.0, "PBEsol": 68.4, "LDA": 68.3}, {"member": "2%", "r²SCAN+rVV10": 72.3, "r²SCAN": 76.4, "PBEsol": 71.9, "LDA": 69.6}], "agreement": {"margin": 0.3, "all methods": {"on_each_member's_sign": {"agree": 3, "disagree": 0}, "on_each_pair's_order": {"agree": 2, "disagree": 1}}, "r²SCAN against r²SCAN+rVV10": {"on_each_member's_sign": {"agree": 3, "disagree": 0}, "on_each_pair's_order": {"agree": 3, "disagree": 0}, "mean_difference": 2.2, "mean_absolute_difference_as_percent_of_the_mean_size": 3.2, "mean_absolute_difference_in_changes_between_members_as_percent_of_their_mean_size": 62.7}, "PBEsol against r²SCAN+rVV10": {"on_each_member's_sign": {"agree": 3, "disagree": 0}, "on_each_pair's_order": {"agree": 3, "disagree": 0}, "mean_difference": 0.0333, "mean_absolute_difference_as_percent_of_the_mean_size": 0.4, "mean_absolute_difference_in_changes_between_members_as_percent_of_their_mean_size": 17.6}, "LDA against r²SCAN+rVV10": {"on_each_member's_sign": {"agree": 3, "disagree": 0}, "on_each_pair's_order": {"agree": 2, "disagree": 1}, "mean_difference": -0.4, "mean_absolute_difference_as_percent_of_the_mean_size": 2.1, "mean_absolute_difference_in_changes_between_members_as_percent_of_their_mean_size": 84.3}}}]}